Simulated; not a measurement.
{"material": "amorphous In₉₀Si₁₀ oxide", "family": "amorphous oxide semiconductors", "design": {"base": "In", "second": "Si", "second_percent": 10, "third": null, "third_percent": 0, "fourth": null, "fourth_percent": 0}, "nominal_atomic_percent": {"In": 35.29, "O": 60.78, "Si": 3.92}, "method": "One cell of this glass, which learned potentials quenched from the melt and DFT then relaxed. One cell's values scatter about the glass's. Springs kept the hot anions from pairing. So fast a quench leaves more disorder than a real glass has, and the composition may really crystallise or unmix. VASP then calculated the cells in r²SCAN+rVV10 at one k-point, without spin. A learned potential proposes how the ions follow a strain or a field, and directions in which it slides are pinned. That can leave one cell's modulus a fifth too high. The moduli are Voigt's averages, an upper bound. Neighbours are counted within 1.32 times the cation's usual distance to its three nearest anions, and their means are over the cations. The mean bond length averages each kind of bond's median. The formation energy is from the elements' crystals and molecules, with no correction. The electrons' responses are plain r²SCAN's. The spectrum is of independent electrons on a finer mesh, with the empty bands raised by HSE06's shift. Tauc's line is fitted where α is 30,000 to 200,000 per cm, and no gap is given where it ends well below the cells' lowest transitions. The index is at 633 nm, from ε∞ in a finite field, with that spectrum's dispersion.", "check_against_measurements": {"summary": "Against measurements on dense films and bulk glasses of oxides and oxynitrides, this method's mean error, and its root-mean-square error in a change, were: density 1% low and 5% (45 cases); Young's modulus 18% low and 21% (29 cases); index 1% high and 3% (34 cases); dielectric constant κ 3% low and 37% (76 cases); Tauc gap 13% low and 23% (31 cases, and 1 with no value). Over amorphous materials of all sorts, they were 1% high and 2% for 50 bond lengths, and 1% high and 13% for 53 coordination numbers. No formation energy or thermal conductivity was compared.", "properties": {"density": {"bar": "met", "least_change_taken_as_resolved": "12%"}, "Young's modulus": {"bar": "missed, with an error in a change of 21% (23% among films), against a bar of 11% and 64% for predicting no change", "least_change_taken_as_resolved": "26%"}, "refractive index": {"bar": "missed, with an error in a change of 4.1% among films, against a bar of 3.5% and 19% for predicting no change", "least_change_taken_as_resolved": "7%"}, "dielectric constant κ": {"bar": "missed, with an error in a change of 37% (45% among films), against a bar of 15% and 90% for predicting no change", "least_change_taken_as_resolved": "57%"}, "mean bond length": {"bar": "missed, with an error in a change of 2.7% among films, against a bar of 2% and 22% for predicting no change", "least_change_taken_as_resolved": "4%"}, "mean coordination number": {"bar": "missed, with an error in a change of 13% (15% among films), against a bar of 10% and 69% for predicting no change", "least_change_taken_as_resolved": "17%"}}}, "atoms_in_the_cell": {"In": 36, "O": 62, "Si": 4}, "density_g_per_cm3": 6.441, "youngs_modulus_gpa": 109.784, "mean_coordination": 5.45, "mean_bond_length_angstrom": 2.117, "formation_energy_ev_per_atom": -1.92, "bulk_modulus_gpa": 114.433, "shear_modulus_gpa": 40.961, "failures": [], "structure_from_the_learned_potential": {"cubic_cell_side_angstrom": 11.078, "positions_angstrom": {"In": [[8.837, 0.915, 5.617], [6.038, 2.619, 4.2], [10.461, 7.491, 5.681], [2.207, 5.373, 6.271], [10.921, 10.467, 2.83], [0.514, 2.296, 0.793], [3.436, 3.496, 1.68], [6.596, 3.964, 11.074], [1.181, 10.676, 6.041], [8.815, 4.234, 6.088], [8.065, 9.004, 3.513], [6.853, 7.724, 0.823], [3.056, 9.008, 0.645], [8.956, 9.929, 7.895], [0.334, 2.553, 7.892], [3.469, 3.64, 8.815], [6.249, 1.556, 7.928], [0.43, 2.548, 4.552], [8.667, 2.091, 2.579], [3.333, 2.552, 5.613], [7.074, 7.817, 6.342], [8.794, 6.819, 8.953], [4.216, 1.044, 10.749], [5.319, 10.55, 5.48], [2.539, 8.571, 4.131], [8.453, 0.55, 10.794], [0.158, 5.219, 3.098], [5.522, 9.536, 9.175], [5.972, 4.873, 7.103], [0.958, 5.313, 11.027], [6.312, 5.468, 2.954], [10.378, 7.986, 0.473], [4.311, 6.238, 10.309], [0.998, 7.782, 8.549], [3.022, 0.472, 2.903], [1.046, 10.711, 9.6]], "O": [[10.811, 6.216, 1.397], [5.349, 4.723, 9.201], [10.512, 3.758, 10.816], [1.928, 9.811, 2.257], [10.302, 0.062, 6.806], [8.079, 2.573, 4.594], [8.79, 8.612, 5.419], [10.08, 0.921, 1.243], [9.798, 8.913, 2.224], [2.896, 4.618, 10.554], [7.213, 3.221, 7.237], [5.079, 8.224, 10.731], [7.046, 3.605, 2.205], [2.749, 6.827, 0.766], [8.252, 5.096, 10.077], [5.359, 6.875, 7.143], [7.495, 7.086, 2.712], [10.439, 3.17, 2.877], [1.894, 6.592, 3.363], [5.149, 1.531, 5.973], [6.22, 8.869, 4.789], [9.8, 10.629, 9.668], [10.052, 5.567, 4.813], [0.76, 6.595, 6.858], [3.21, 7.251, 8.573], [1.857, 4.002, 4.743], [9.063, 0.083, 3.723], [10.194, 2.643, 6.094], [1.696, 1.595, 6.437], [6.234, 4.654, 4.875], [6.865, 9.598, 1.862], [3.954, 2.367, 3.539], [7.225, 1.01, 1.345], [4.675, 11.007, 1.516], [1.492, 9.699, 7.852], [1.457, 4.078, 1.682], [7.35, 0.054, 6.846], [2.485, 1.556, 1.113], [4.329, 1.788, 8.758], [6.463, 0.243, 9.708], [0.589, 9.082, 4.774], [6.138, 0.468, 3.64], [8.481, 7.991, 10.687], [3.98, 4.225, 6.705], [3.982, 7.977, 2.65], [9.747, 3.791, 8.31], [3.369, 10.345, 10.126], [0.971, 1.656, 9.707], [4.922, 2.823, 0.417], [1.654, 4.139, 7.974], [1.039, 8.906, 10.655], [4.121, 5.272, 2.626], [4.544, 9.331, 7.312], [5.898, 5.832, 0.698], [3.15, 7.446, 5.875], [7.289, 8.621, 8.295], [7.969, 5.978, 7.057], [8.17, 2.603, 10.271], [1.059, 0.742, 3.864], [10.922, 6.586, 9.804], [3.296, 10.472, 4.787], [9.991, 8.127, 7.805]], "Si": [[9.223, 3.809, 9.824], [4.001, 7.773, 7.21], [3.188, 6.579, 2.357], [6.203, 11.048, 2.093]]}}, "structure_relaxed_by_dft": {"cubic_cell_side_angstrom": 11.053, "positions_angstrom": {"In": [[8.8, 0.905, 5.615], [6.014, 2.62, 4.176], [10.422, 7.481, 5.67], [2.217, 5.382, 6.21], [10.904, 10.423, 2.839], [0.513, 2.275, 0.793], [3.429, 3.477, 1.679], [6.577, 3.951, 0.007], [1.179, 10.652, 6.029], [8.739, 4.228, 6.003], [8.043, 8.999, 3.509], [6.844, 7.698, 0.819], [3.08, 8.981, 0.648], [8.939, 9.901, 7.891], [0.303, 2.559, 7.866], [3.433, 3.628, 8.77], [6.229, 1.56, 7.918], [0.406, 2.537, 4.543], [8.647, 2.075, 2.57], [3.315, 2.545, 5.598], [7.054, 7.808, 6.325], [8.774, 6.789, 8.933], [4.237, 1.032, 10.712], [5.303, 10.534, 5.481], [2.537, 8.554, 4.12], [8.425, 0.518, 10.786], [0.184, 5.199, 3.109], [5.494, 9.508, 9.158], [5.96, 4.867, 7.102], [0.957, 5.307, 11.017], [6.305, 5.465, 2.961], [10.365, 7.98, 0.468], [4.298, 6.213, 10.289], [0.992, 7.771, 8.533], [3.015, 0.466, 2.895], [1.092, 10.703, 9.581]], "O": [[10.826, 6.235, 1.424], [5.332, 4.696, 9.183], [10.485, 3.749, 10.814], [1.937, 9.766, 2.253], [10.278, 0.068, 6.8], [8.044, 2.551, 4.577], [8.769, 8.633, 5.422], [10.054, 0.902, 1.24], [9.758, 8.899, 2.209], [2.878, 4.598, 10.514], [7.206, 3.214, 7.235], [5.059, 8.199, 10.718], [7.022, 3.593, 2.215], [2.759, 6.795, 0.782], [8.218, 5.084, 10.085], [5.354, 6.868, 7.161], [7.494, 7.076, 2.716], [10.396, 3.173, 2.868], [1.917, 6.57, 3.384], [5.136, 1.546, 5.959], [6.198, 8.852, 4.767], [9.798, 10.623, 9.647], [10.02, 5.555, 4.803], [0.801, 6.631, 6.808], [3.195, 7.237, 8.552], [1.838, 4.001, 4.695], [9.043, 0.083, 3.717], [10.142, 2.653, 6.078], [1.671, 1.601, 6.41], [6.275, 4.657, 4.892], [6.862, 9.578, 1.83], [3.942, 2.356, 3.527], [7.19, 1.016, 1.34], [4.65, 10.951, 1.507], [1.508, 9.685, 7.831], [1.456, 4.057, 1.688], [7.31, 0.045, 6.842], [2.486, 1.533, 1.095], [4.3, 1.778, 8.724], [6.414, 0.252, 9.713], [0.577, 9.071, 4.747], [6.106, 0.454, 3.633], [8.464, 7.981, 10.655], [3.976, 4.23, 6.661], [4.012, 7.95, 2.652], [9.721, 3.81, 8.302], [3.382, 10.313, 10.085], [0.988, 1.676, 9.678], [4.919, 2.804, 0.426], [1.638, 4.133, 7.897], [1.061, 8.89, 10.629], [4.128, 5.236, 2.656], [4.528, 9.325, 7.288], [5.873, 5.816, 0.712], [3.185, 7.423, 5.835], [7.26, 8.607, 8.282], [7.954, 5.97, 7.032], [8.149, 2.58, 10.251], [1.059, 0.75, 3.831], [10.887, 6.563, 9.782], [3.282, 10.455, 4.788], [9.974, 8.104, 7.791]], "Si": [[9.197, 3.798, 9.815], [3.994, 7.761, 7.194], [3.209, 6.552, 2.37], [6.18, 11.015, 2.085]]}}, "run_times": ["melt and quench on the learned potential PET-MAD-S 1.6 (with VASP's single points, to correct its pressure), 6 runs (102 atoms): 2,757 to 6,302 s each on 16 vCPUs (AMD EPYC).", "r²SCAN+rVV10 relaxation in VASP, 6 runs (102 atoms): 887 to 3,512 s each on 16 vCPUs (AMD EPYC).", "r²SCAN response to a field in VASP, 4 runs (102 atoms): 1,784 to 3,032 s each on 16 vCPUs (AMD EPYC, Intel Xeon).", "r²SCAN+rVV10 force constants in VASP, 4 runs (102 atoms): 884 to 1,719 s each on 16 vCPUs (AMD EPYC).", "r²SCAN+rVV10 elastic constants in VASP, 5 runs (102 atoms): 1,376 to 2,498 s each on 16 vCPUs (AMD EPYC, Intel Xeon).", "HSE06 levels in VASP, 4 runs (102 atoms): 200 to 789 s each on 16 vCPUs (AMD EPYC, Intel Xeon).", "r²SCAN optical spectrum in VASP, 4 runs (102 atoms): 1,106 to 1,489 s each on 16 vCPUs (AMD EPYC, Intel Xeon).", "r²SCAN+rVV10 elastic constants in VASP, with no result: 1,602 s on 16 vCPUs (Intel Xeon)."]}